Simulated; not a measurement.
{"formula": "Zr4Sb3", "space_group": "I-43d", "property": "Mössbauer parameters", "of": {"nucleus": "121Sb"}, "method": {"name": "r²SCAN", "program": "dft", "known_error": "In our tests its isomer shifts missed 16 measured ones by 0.5 mm/s on average, and its quadrupole couplings missed 83 measured ones of various elements, three of them Sb's, by 10% in the median."}, "notes": ["The parameters are for atoms at rest. Velocities are for the γ ray of 37.13 keV. The coupling is eQVzz, for the ground level's tabulated quadrupole moment Q of −543 mb (Stone, IAEA, INDC(NDS)-0833, 2021).", "The isomer shift is against InSb, from the density at the nucleus by a straight line that is fitted to the measured shifts of 16 sites. In our tests that line put InSb itself at +0.47 mm/s, and not at zero. How well it ranks similar crystals hasn't been tested.", "Spin–orbit coupling is left out, which can move the gradients at and beside Sb. In our tests it moved some heavy elements' by next to nothing, and Bi's in Bi₂Se₃ by over half."], "structure": {"cell": {"a": 8.64}, "sites": [["Zr", "16c", 0.0777, 0.0777, 0.0777], ["Sb", "12a", 0.375, 0, 0.25]], "relaxed_in": "r²SCAN", "starting_structure": "a calculated one, made by putting other elements into a structure from the Materials Project or the Crystallography Open Database and relaxing it with the learned potential PET-OMat"}, "values": {"sites": {"Sb": {"isomer_shift_mm_per_s": 1.99, "quadrupole_coupling_mm_per_s": -2.45, "Vzz_1e21_V_per_m2": 5.6, "asymmetry": 0, "Vzz_axis": "along ⟨100⟩"}}}, "ground_state": {"method": "r²SCAN", "program": "dft", "energy_above_hull_meV_per_atom": 41, "magnetic_order": "none"}, "notes_on_the_results": {"notes": ["By Löwdin's projections, Sb's valence shell holds 1.49 s and 3.75 p electrons, of which the p orbital along the axis of Vzz holds 1.23 electrons, and the two across it 1.26 each on average. These counts move charge from anions to cations, so they compare only between sites with like neighbours, and to about 0.03 electron. In our tests an imbalance of under 0.2 electron followed the gradient poorly. In a few test crystals an s electron was worth about −19 mm/s of shift, and a p electron +1."]}, "run_times": {"this_property": ["r²SCAN single point with electric field gradients (14 atoms, 9×9×9 k-mesh): 13 s on 16 vCPUs (AMD EPYC).", "r²SCAN single point with electric field gradients (14 atoms, 7×7×7 k-mesh): 32 s on 4 vCPUs (Intel Xeon).", "r²SCAN single point (14 atoms, 7×7×7 k-mesh): 53 s on 4 vCPUs (Intel Xeon).", "Together these used 9.1 vCPU-minutes."]}}